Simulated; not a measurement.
{"formula": "CsCuPaSe3", "space_group": "Cmcm", "property": "effective masses", "method": {"name": "r²SCAN+rVV10 without spin–orbit coupling or phonons, as the bare bands' conductivity masses, averaged over each edge's carriers at 300 K", "program": "The DFT code and BoltzTraP2 26.3.1"}, "notes": ["A carrier's mass is the harmonic mean over directions.", "The distance to the next band is the least at one k-point, among the states within 0.1 eV of the edge.", "The masses are averaged over magnetic domains.", "Spin–orbit coupling splits a degenerate valence top, and can make the holes' density-of-states mass lighter.", "The moments are held in their order, which a real crystal may have lost at 300 K. Another order, even of nearly the same energy, can halve or double a heavy mass.", "Values are capped at 50 mₑ. A heavier mass is only rough, and the interpolation's noise can make it far too light.", "In reality an actinide's 5f bands are much changed by spin–orbit coupling and by correlation, which are left out, so the figures for any edge that is made of them are only a rough guide.", "The remaining notes are on the crystal's structure and ground state.", "Few compounds of Pa have been made, so a missing competing phase is likelier than usual.", "A partly filled 5f shell has several states in r²SCAN, and a calculation can end in one that is up to 0.1 eV per atom above the lowest, with another gap and another ranking of the magnetic orders.", "r²SCAN puts the filled 5f levels of protactinium too high and the empty ones too low, so the real gap may be much wider than r²SCAN's.", "With spin–orbit coupling a gap in r²SCAN+rVV10 is usually too narrow, so it needn't be nearer the real one than the gap without.", "r²SCAN+rVV10 can choose the wrong magnetic order, or give one to a crystal that really has none."], "caution": "Some of these results are doubtful; see the notes after them.", "values": {"electron_mass_mₑ": 6.7, "electron_masses_by_direction_mₑ": {"along a": 3.1, "along c": 12, "along b": 23}, "electron_density_of_states_mass_mₑ": 11, "effective_density_of_conduction_states_at_300_K_per_cm3": 8.9e+20, "distance_to_the_next_conduction_band_of_its_spin_eV": 0.0, "hole_mass_mₑ": "over 50", "hole_masses_by_direction_mₑ": {"along a": 26, "along c": "over 50", "along b": "over 50"}, "hole_density_of_states_mass_mₑ": 23, "effective_density_of_valence_states_at_300_K_per_cm3": 2.8e+21, "distance_to_the_next_valence_band_of_its_spin_eV": 0.0}, "structure": {"cell": {"a": 4.165, "b": 15.676, "c": 10.797}, "sites": [["Cs", "4c", 0, 0.2584, 0.25], ["Cu", "4c", 0, 0.534, 0.25], ["Pa", "4a", 0, 0, 0], ["Se", "4c", 0, 0.9439, 0.25], ["Se", "8f", 0, 0.3808, 0.5608]], "relaxed_in": "r²SCAN+rVV10", "starting_structure": "a calculated one from the Open Quantum Materials Database"}, "ground_state": {"method": "r²SCAN+rVV10", "program": "dft", "energy_above_hull_meV_per_atom": 0, "magnetic_order": "antiferromagnetic"}, "notes_on_the_results": {"notes": ["Holes: 26.5 mₑ along a, 110 along c and 400 along b, with a harmonic mean of 60. Their density-of-states mass, with all bands and valleys, is 23.0 mₑ. Two bands of one spin meet at the edge, to within 5 meV.", "HSE06 puts a band edge in another valley, so the masses may differ from these.", "The gap of these bands, 0.77 eV, is well under HSE06's, 2.12, so their edges may be other states than the real ones, or have other shapes.", "The magnetic cell is twice as large as the crystal's primitive cell. That folds the bands, so the next band can be the same one, brought from another wavevector.", "The remaining notes are on the crystal's structure and ground state.", "The ground state's moments on protactinium are the spins alone, without the orbital moments that spin–orbit coupling brings. The real moments on protactinium, and their order, may be quite different, or they may vanish.", "The ground state's band edges weren't searched for again with spin–orbit coupling, so its gap with that may be too wide."], "on_the_method": {"known_error": "We have no test on magnets or on bands as narrow as its electrons' and holes', whose masses depend strongly on the functional, and whose real carriers often hop as small polarons."}}, "run_times": {"this_property": ["r²SCAN+rVV10 single point with band energies, 7 runs (24 atoms, 60 k-points, spin-polarised): from 93 s (bands at 2 k-points) to 7.7 min (bands at 262 k-points) on 16 vCPUs, summing to 29 min.", "BoltzTraP2, band interpolation and Boltzmann transport (24 atoms, 22 bands, 465 irreducible k-points): 12 s on 4 vCPUs (Intel Xeon).", "Together these used 7.7 vCPU-hours."]}}